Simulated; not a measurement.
{"formula": "MnAg2Au", "space_group": "I4/mmm", "property": "relaxed structure and formation energy", "method": {"name": "r²SCAN", "program": "dft", "known_error": "On magnetic metals in our tests, it missed measured formation enthalpies by 0.08 eV per atom and volumes by 2% on average. Its competing phases and elements may have used any of our builds. Put on one zero, their energies agreed within 0.13 meV per atom in nine of ten, but about one magnetic run in fifty ended in another state."}, "notes": ["A learned potential took the relaxation's first steps, and DFT finished it. No distortion of lower symmetry was looked for, except any that an order of spins or orbitals brings, so the crystal may be unstable against one.", "The values with spin–orbit coupling rest on a further run, with no atom moved and the spins started along c. All the others leave it out.", "The hull is built from a list of measured and predicted phases of these elements, in the same method. Most of those were relaxed by a learned potential and then loosely by DFT, which in a few left the potential's cell as it was.", "In our tests the cohesive energies of 22 transition metals missed by 0.4 eV per atom on average, and a compound carries its elements' errors in proportion.", "The states at the Fermi level are averaged over about 0.1 eV.", "The formation energy is relative to antiferromagnetic δ-Mn (lower in r²SCAN than its usual form), fcc Ag and fcc Au.", "Our list of phases has no other structure of this formula, so none was compared.", "A non-collinear magnetic order, of which none was calculated, may be lower.", "r²SCAN can give a metal moments that are too large, or that the real one lacks, and can choose the wrong order."], "caution": "Some of these results are doubtful; see the notes after them.", "values": {"formation_energy_eV_per_atom": -0.102, "energy_above_hull_meV_per_atom": 71, "cohesive_energy_eV_per_atom": 3.2, "band_gap_eV": 0.0, "states_at_fermi_level_per_eV_per_atom": 0.31, "unenhanced_sommerfeld_coefficient_mJ_per_K2_per_mol_of_atoms": 0.73, "density_g_per_cm3": 11.49, "volume_Å3_per_atom": 16.89, "magnetic_order": "antiferromagnetic", "kind_of_order_is_decided_in_this_method": true, "net_moment_μB_per_formula_unit": 0.0, "formation_energy_with_spin_orbit_eV_per_atom": -0.108, "band_gap_with_spin_orbit_eV": 0.0, "states_at_fermi_level_with_spin_orbit_per_eV_per_atom": 0.31, "dimensions_of_bonding": 3, "is_polar": false, "nearest_neighbours_Å": {"Ag–Ag": 2.83, "Mn–Au": 2.83}, "neighbours": {"Mn": "4 Au at 2.83 Å and 8 Ag at 2.91 Å [cuboctahedron]", "Ag": "4 Ag at 2.83 Å, 4 Mn at 2.91 Å and 4 Au at 2.91 Å [cuboctahedron]", "Au": "4 Mn at 2.83 Å and 8 Ag at 2.91 Å [cuboctahedron]"}, "shortest_distances_of_other_pairs_Å": {"Mn–Mn": 4.0, "Au–Au": 4.0}, "lowest_mixture_of_other_formulas": [{"formula": "MnAu", "space_group": "P4/mmm", "share_of_atoms": 0.5, "formation_energy_eV_per_atom": -0.345, "structure_is_from": "the Materials Project"}, {"formula": "Ag", "share_of_atoms": 0.5}], "energy_above_that_mixture_meV_per_atom": 71}, "structure": {"cell": {"a": 3.995, "c": 8.466}, "sites": [["Mn", "2a", 0, 0, 0], ["Ag", "4d", 0, 0.5, 0.25], ["Au", "2b", 0, 0, 0.5]], "relaxed_in": "r²SCAN", "before_relaxation": {"source": "a calculated one from the Alexandria database", "space_group": "I4/mmm", "cell": {"a": 4.037, "c": 8.43}, "sites": [["Mn", "2a", 0, 0, 0], ["Ag", "4d", 0, 0.5, 0.25], ["Au", "2b", 0, 0, 0.5]]}}, "notes_on_the_results": {"notes": ["In its magnetic order, a distortion strains the crystal by up to 0.2%, which is averaged out in the structure that is given."]}, "run_times": {"relaxation_and_ground_state": ["The learned potential PET-OMat, first guess at the structure, which DFT may not use (4 atoms): 10 s on 4 vCPUs (AMD EPYC).", "r²SCAN single point, 7 runs (spin-polarised): from 5 s (4 atoms, 128 k-points) to 34 s (8 atoms, 432 k-points, light settings) on 4 vCPUs, summing to 2.1 min.", "r²SCAN single point, 5 runs (spin-polarised): from 9 s (8 atoms, 500 k-points, light settings) to 94 s (16 atoms, 1,152 k-points) on 16 vCPUs (AMD EPYC), summing to 3.1 min.", "r²SCAN relaxation (4 atoms, 600 k-points, spin-polarised, 5 steps): 14 s on 4 vCPUs (AMD EPYC).", "r²SCAN relaxation, 4 runs (spin-polarised): from 17 s (4 atoms, 3,200 k-points, 5 steps) to 2.4 min (16 atoms, 1,152 k-points, 4 steps) on 16 vCPUs, summing to 4.8 min.", "r²SCAN single point with band energies (16 atoms, 1,152 k-points, bands at 253 k-points, spin-polarised): 2.6 min on 16 vCPUs (AMD EPYC).", "r²SCAN single point with density of states (16 atoms, 96 k-points, 768-point k-mesh for the density of states, spin-polarised): 39 s on 16 vCPUs (AMD EPYC).", "r²SCAN+SOC single point with density of states (16 atoms, 96 k-points, 768-point k-mesh for the density of states): 2.1 min on 16 vCPUs (AMD EPYC).", "Together these used 3.7 vCPU-hours."]}}